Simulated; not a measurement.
{"formula": "K2HgPu3O12", "space_group": "P-1", "property": "orbital make-up of the electronic states", "method": {"name": "r²SCAN+U (U = 1 eV on Pu), with Löwdin's projections of the states", "program": "dft", "known_error": "We haven't tested it with a U on an f shell, and without a U another choice of orbitals often changes a share by 10 to 60% of itself, and typically moves a centre by 0.1 eV, or by 0.3 for an early metal's d and 0.7 for a metal's p."}, "notes": ["The DFT code projects the states on free atoms' orbitals, made orthogonal by Löwdin's method, and our own script averages over energy, so counts and shares are approximate.", "A shell's centre is the mean energy of the middle 80% of its filled states, over all its element's atoms, and its marks are the means around their 10% and 90% points. Its count includes its share of the bonds, so a formally empty shell has one too.", "What a shell has below the lowest energy that is counted, as in the 2s bands of N, O and F, is left out, so its count can be short.", "Energies are from the valence-band top, and states are counted down to −12 eV, or −17 for K 3p and Hg 5d. A shell may have gaps between its marks, so its centre is a mean and needn't be a level. Weight in a distant band can pull a mark far out, and the centre too.", "The U lowers the filled states of the shell that it acts on and raises the empty ones, so these figures depend on its size.", "In reality the 5f states of Pu are much changed by spin–orbit coupling and by correlation, which are left out, so their figures are only a rough guide.", "The shares of the highest filled and the lowest empty state are means over any states that are degenerate with them. Those within 0.3 eV can differ, since a flatter band nearby can outweigh that state.", "The rest of the states lies in shells that aren't named, such as most elements' outer s, or in no orbital, as between the atoms. Most metals' empty p shells aren't projected on, so their neighbours' counts and shares take in part of that weight.", "The d shell of Pu is wide enough to take in part of the neighbours' states, so its weight in the filled states can be too high.", "These states are calculated without spin–orbit coupling, which would split Hg 5d.", "The remaining notes are on the crystal's structure and ground state.", "With spin–orbit coupling a gap in r²SCAN+U is usually too narrow, so it needn't be nearer the real one than the gap without.", "r²SCAN+U can choose the wrong magnetic order, or give one to a crystal that really has none.", "With a U, an order of the f orbitals can distort a crystal far more than it really does."], "caution": "The crystal's structure or ground state is in some doubt; see the notes after the results.", "structure": {"cell": {"a": 7.058, "b": 7.427, "c": 7.703, "alpha": 62.52, "beta": 65.24, "gamma": 66.88}, "sites": [["K", "2i", 0.4381, 0.3675, 0.2916], ["Hg", "1a", 0, 0, 0], ["Pu", "1b", 0, 0, 0.5], ["Pu", "1c", 0, 0.5, 0], ["Pu", "1d", 0.5, 0, 0], ["O", "2i", 0.0433, 0.5802, 0.1649], ["O", "2i", 0.1218, 0.732, 0.7564], ["O", "2i", 0.1258, 0.1594, 0.506], ["O", "2i", 0.3034, 0.8933, 0.2694], ["O", "2i", 0.3186, 0.973, 0.8674], ["O", "2i", 0.3359, 0.2969, 0.9746]], "relaxed_in": "r²SCAN+U (U = 1 eV on Pu)", "starting_structure": "a calculated one from the Alexandria database"}, "values": {"filled_shells": {"K 3p": {"electrons_per_atom": 6.0, "centre_eV": -11.89, "lower_mark_eV": -12.1, "upper_mark_eV": -11.7}, "Hg 5d": {"electrons_per_atom": 9.7, "centre_eV": -5.25, "lower_mark_eV": -6.1, "upper_mark_eV": -2.9}, "Pu 6d": {"electrons_per_atom": 1.6, "centre_eV": -3.47, "lower_mark_eV": -4.6, "upper_mark_eV": -2.1}, "Pu 5f": {"electrons_per_atom": 4.8, "centre_eV": -1.93, "lower_mark_eV": -3.3, "upper_mark_eV": -0.6}, "O 2p": {"electrons_per_atom": 4.5, "centre_eV": -2.34, "lower_mark_eV": -4.1, "upper_mark_eV": -0.5}}, "shares_within_0.3_eV_of_the_valence_band_top_percent": {"O 2p": 73, "Pu 5f": 18, "Hg 5d": 3, "the rest": 6}, "shares_within_0.3_eV_of_the_conduction_band_bottom_percent": {"Pu 5f": 87, "O 2p": 10, "Pu 6d": 1, "the rest": 3}, "shares_of_the_highest_filled_state_percent": {"O 2p": 66, "Pu 5f": 22, "Hg 5d": 4, "the rest": 8}, "shares_of_the_lowest_empty_state_percent": {"Pu 5f": 94, "O 2p": 4, "the rest": 2}, "other_spins_edge_below_the_valence_band_top_eV": 0.06, "other_spins_edge_above_the_conduction_band_bottom_eV": 0.15, "top_and_bottom_have_opposite_spins": false}, "ground_state": {"method": "r²SCAN+U", "program": "dft", "energy_above_hull_meV_per_atom": 100, "magnetic_order": "ferrimagnetic", "kind_of_order_is_decided_in_this_method": false}, "notes_on_the_results": {"notes": ["The highest energy at which K 3p holds most of the states is −11.64 eV, and the next band begins 5.00 eV above that.", "The remaining notes are on the crystal's structure and ground state.", "The crystal's relaxation began in space group R-3m with 18 atoms in the primitive cell, and didn't keep that symmetry.", "The ground state's moments on plutonium are the spins alone, without the orbital moments that spin–orbit coupling brings. The real moments on plutonium, and their order, may be quite different, or they may vanish.", "The magnetic order is undecided, since the lowest states are too close to rank with confidence.", "The electrons with a U may settle in several states, and this is the lowest that a search found in this cell."]}, "run_times": {"this_property": ["r²SCAN+U single point with density of states (18 atoms, 4×4×4 k-mesh, 9×9×9 k-mesh for the density of states, spin-polarised): 8.7 min on 16 vCPUs (Intel Xeon)."]}}